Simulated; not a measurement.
{"formula": "MnPaP2N6", "space_group": "C2/c", "property": "orbital make-up of the electronic states", "method": {"name": "r²SCAN, with Löwdin's projections of the states", "program": "our DFT code", "known_error": "In our tests on 61 crystals, our DFT code and VASP agreed within 0.05 eV on a centre and 1 point on a share nine times in ten, but another choice of orbitals often changes a share by 10 to 60% of itself, and typically moves a centre by 0.1 eV, or by 0.3 for an early metal's d and 0.7 for a metal's p."}, "notes": ["Our DFT code projects the states on free atoms' orbitals, made orthogonal by Löwdin's method, and our own script averages over energy, so counts and shares are approximate.", "A shell's centre is the mean energy of the middle 80% of its filled states, over all its element's atoms, and its marks are the means around their 10% and 90% points. Its count includes its share of the bonds, so a formally empty shell has one too.", "Energies are from the valence-band top, and states are counted down to −12 eV. A shell may have gaps between its marks, so its centre is a mean and needn't be a level. Weight in a distant band can pull a mark far out, and the centre too.", "In reality the 5f states of Pa are much changed by spin–orbit coupling and by correlation, which are left out, so their figures are only a rough guide.", "The shares of the highest filled and the lowest empty state are means over any states that are degenerate with them. Those within 0.3 eV can differ, since a flatter band nearby can outweigh that state.", "The rest of the states lies in shells that aren't named, such as most elements' outer s, or in no orbital, as between the atoms. Most metals' empty p shells aren't projected on, so their neighbours' counts and shares take in part of that weight.", "The d shell of Pa is wide enough to take in part of the neighbours' states, so its weight in the filled states can be too high.", "The remaining notes are on the crystal's structure and ground state.", "Few compounds of Pa have been made, so a missing competing phase is likelier than usual.", "r²SCAN can choose the wrong magnetic order, or give one to a crystal that really has none."], "caution": "Some of these results are doubtful; see the notes after them.", "values": {"filled_shells": {"Mn 3d": {"electrons_per_atom": 5.1, "centre_eV": -3.46, "lower_mark_eV": -6.1, "upper_mark_eV": -1.0}, "Pa 6d": {"electrons_per_atom": 1.8, "centre_eV": -4.99, "lower_mark_eV": -8.0, "upper_mark_eV": -2.4}, "Pa 5f": {"electrons_per_atom": 1.6, "centre_eV": -2.83, "lower_mark_eV": -6.0, "upper_mark_eV": -1.4}, "P 3p": {"electrons_per_atom": 1.3, "centre_eV": -7.34, "lower_mark_eV": -10.5, "upper_mark_eV": -3.9}, "N 2p": {"electrons_per_atom": 4.2, "centre_eV": -4.34, "lower_mark_eV": -8.2, "upper_mark_eV": -1.8}}, "shares_within_0.3_eV_of_the_valence_band_top_percent": {"Mn 3d": 44, "N 2p": 37, "Pa 5f": 7, "P 3p": 2, "Pa 6d": 2, "the rest": 8}, "shares_within_0.3_eV_of_the_conduction_band_bottom_percent": {"Mn 3d": 40, "N 2p": 28, "Pa 5f": 18, "P 3p": 3, "Pa 6d": 2, "the rest": 9}, "shares_of_the_highest_filled_state_percent": {"Mn 3d": 44, "N 2p": 39, "Pa 5f": 8, "Pa 6d": 3, "P 3p": 2, "the rest": 6}, "shares_of_the_lowest_empty_state_percent": {"Mn 3d": 44, "N 2p": 24, "Pa 5f": 15, "P 3p": 3, "Pa 6d": 2, "the rest": 12}}, "structure": {"cell": {"a": 9.848, "b": 8.957, "c": 5.188, "beta": 107.22}, "sites": [["Mn", "4e", 0, 0.092, 0.25], ["Pa", "4e", 0, 0.6947, 0.25], ["P", "8f", 0.2133, 0.4095, 0.2796], ["N", "8f", 0.1147, 0.0956, 0.6297], ["N", "8f", 0.132, 0.258, 0.1562], ["N", "8f", 0.1498, 0.47, 0.5225]], "relaxed_in": "r²SCAN", "starting_structure": "a calculated one from the Alexandria database"}, "ground_state": {"method": "r²SCAN", "program": "our DFT code", "energy_above_hull_meV_per_atom": 0, "magnetic_order": "antiferromagnetic"}, "notes_on_the_results": {"notes": ["What a shell has below the lowest energy that is counted, as in the 2s bands of N, O and F, is left out, so its count can be short. That limit may run through a band here, so the marks and centres of P 3p may depend on it.", "The remaining notes are on the crystal's structure and ground state.", "Without a U, the gap in r²SCAN of a compound with moments on an open d shell can be several times too narrow."]}, "run_times": {"this_property": ["Our DFT code, r²SCAN single point with density of states (20 atoms, 150 k-points, 891-point k-mesh for the density of states, spin-polarised): 3.1 min on 16 vCPUs (Intel Xeon)."]}}